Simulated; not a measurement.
{"title": "Selective deposition: binding and first reactions of pyridine on bare Pt(111)", "notation": "A star marks what is bound to the surface. py is pyridine.", "series": [{"series": "Selective deposition: pyridine on each surface", "what_changes": "the surface"}, {"series": "Selective deposition: each inhibitor on bare Pt(111)", "what_changes": "the inhibitor"}], "method": {"slab": "The slab was cut from the bulk crystal, with 4 atomic layers. The lowest 2 are held at the bulk's places. For this record DFT relaxed all but the 32 held atoms of the slab's 64 (Pt₆₄), in a periodic cell of 11.10 by 11.10 Å at 120° (1.07 nm²) that is 27.5 Å high.", "dft": "Plane-wave PAW DFT, with a cutoff of 570 eV (around which the plane waves fade out), a 3×3 mesh of k-points centred on Γ, Gaussian smearing of 0.2 eV and a dipole correction. Each gas is one molecule in a box, at the same cutoff. Structures were converged on r²SCAN+rVV10's own forces, to 0.03 eV/Å unless a doubt says otherwise, by our optimiser, in which a learned potential only chooses the next point. Each energy is then a single point with a search for lower electronic states, magnetic ones included. The values in optB88-vdW, rev-vdW-DF2 and RPBE are such single points on r²SCAN+rVV10's structures, and not those methods' own minima or saddles. RPBE has no dispersion term, so can put a state that dispersion binds, as it does a large adsorbed molecule, far too high.", "search_for_poses": "Poses of the whole molecule were proposed by the learned potential PET-MAD-S 1.6.0 and another learned potential, from 240 starts and by brief heating. DFT relaxed 6 of the lowest. The bound state is the lowest that stayed whole, of those and of the reactions' own starts, and a lower one may exist.", "search_for_reactions": "The sorts of reaction were chosen by rule, from the molecule's groups and the face's sites. Each was searched with the potential PET-MAD (PET-MAD-S 1.6, learned from r²SCAN without spin), with D3(BJ) added, from many docked starts at a few sites of each kind and from the lowest poses, by climbing from half-made bonds and by driving them. DFT followed the likeliest paths of the likeliest sorts, going by their tops and by how firmly their products are held. A product is its own path's, and a lower one may lie at another site. A saddle has a negative curvature in DFT, and was followed down on both sides. No barrier was searched for between the gas, the bound state and a path's own start. A lower path, or another reaction altogether, may exist.", "warnings": "The optimiser's points go through the program's interface for dynamics, which can warn of a trajectory's energy whenever the search jumps to an unrelated structure. A real change of electronic state at a given structure shows against its single point, and is then listed as a doubt.", "states": "All of these are r²SCAN+rVV10's, unless a key names another method. An atom's number is its place in the cell, and a bonded neighbour is any atom within about 1.3 times the sum of the covalent radii, which at a saddle can be a mere contact. Energies count from the surface before the step, with any arriving gas far away. An imaginary wavenumber is from DFT's curvature along a direction that the optimiser's model gave, so its size is a lower limit. Where a molecule has no bound empty level, its LUMO is a state of its box. A d band's centre is taken from 10 eV below the Fermi level to 5 eV above. The dipole is the whole cell's, and is positive where its positive end is on top. Lists of vibrations hold the other atoms still, and so can give a smaller imaginary one. Positions are those of the molecule and the atoms that hold it, with the vacuum along +z."}, "known_errors": ["This method's transition states missed our check against measurements: r²SCAN+rVV10 put 18 of 19, mostly of small molecules on silicon and metals, lower against the gas than experiments do, and was off by 0.38 eV on average (76% of their mean size, or 3.7 decades in a rate at 250 °C), and rev-vdW-DF2 by 0.30 eV (59%). A second check judged r²SCAN+rVV10's mean errors by pass marks that we fixed beforehand. Its measurements are mostly of small molecules, and its desorptions mostly of weakly bound ones, near 200 K. The 55 free-energy barriers to desorption from metals were 22% off, mostly too high, which passes, but is no better than guessing one value for all (rev-vdW-DF2 was 30% off, mostly too low, and misses). Without Au and Ag r²SCAN+rVV10's error is 32%, which would miss. The 31 on bare oxides and graphite were 18% off, which passes (rev-vdW-DF2 was 29% off, and misses). The 20 prefactors of desorption were 1.5 decades off, mostly too high, which only just passes, but is no better than guessing one value for all. The 16 free-energy barriers to a first reaction on metals were 26% off, mostly too low, which misses (rev-vdW-DF2 was 26% off, mostly too low, and misses). The 14 free-energy barriers to a layer's decomposition on metals were 51% off, mostly too high, which misses, and is no better than guessing one value for all (rev-vdW-DF2 was 50% off, and misses). The worst was four times too high, in a perfect layer that left its fragments no free site, and 3 more layers gave no value. The 10 chances that a precursor reacts at a collision were 4.2 decades off, too high in 8, which misses, and is no better than guessing one value for all (rev-vdW-DF2 was 4.0 decades off, too high in 8, and misses). About half of those references are our estimates from the dose that saturates a face, whereas the calculation is for its best site. The 12 chances that H₂ or CH₄ reacts at a collision with a metal were 1.6 decades off, too high in 12, which passes (rev-vdW-DF2 was 1.0 decades off, too high in 10, and passes). The 43 full layers' densities were 27% off, which misses. On metals the outcome was right for 42 of 43 molecules that react on heating, and 18 of 27 that leave whole, which misses. Another 5 of its slowest cases hadn't ended. No rate was checked for a precursor of Mo, Ru or Hf, on a native oxide, or for any precursor on a layer.", "In r²SCAN+rVV10, 39 bound states moved by 0.02 eV on average (1% of the binding), and by 0.2 eV at most. The tops of 34 fastest reactions moved by 0.11 eV (11% of the barrier): four were lower by 0.1 to 0.5 eV, and three were higher, the worst by 0.8 and 1.2 eV. Once a slower reaction's top fell by 0.5 eV, which made it the fastest. Both searches share their potentials and their rules for sites, so they can miss the same path.", "Outside the rates, energies are electronic ones, extrapolated to no smearing, with no zero-point, thermal or entropy terms and no spin–orbit coupling. They hold for this slab and coverage, and the slab's size wasn't varied for this case.", "The face is one ideal slab, without steps, defects or impurities other than any that its description names, and it carries one such molecule in each cell.", "These are calculated steps on ideal slabs, and no forecast of whether or where a film grows, even where the methods agree. A rule that we built on such steps called 22 of 50 published cases of selective deposition rightly (44%), where always saying “no selectivity” gets 25."], "doubts": ["Some of these results are doubtful; see the notes after them."], "binding": {"value": {"quantity": "adsorption energy, which is negative where it binds. With its sign turned it's the barrier to desorption, if none lies in the way of adsorption", "eV": {"r²SCAN+rVV10": -2.09, "optB88-vdW": -1.42, "rev-vdW-DF2": -1.61, "RPBE": 0.18}, "agreement": "The slab's 3 methods with dispersion agree on the sign, and span 0.67 eV, or 32% of r²SCAN+rVV10's value. RPBE, without dispersion, has the opposite sign to r²SCAN+rVV10."}, "relaxed_poses_above_the_lowest_in_r²SCAN+rVV10_eV": "0.00, 0.32, 0.32, 0.50, 0.52, 0.53. These are the relaxations' own energies, before any search for a lower magnetic state.", "held_by": "5 bonds between its C and the face's Pt and 1 bond between its N and the face's Pt", "shortest_distances_Å": {"its C to the face's Pt": 2.15, "its N to the face's Pt": 2.13}, "its_most_stretched_bond": "C–C, by 6%", "states": {"the surface alone": {"bonded_neighbours_Å": {"Pt50": "9 Pt at 2.78 to 2.79", "Pt57": "9 Pt at 2.78 to 2.79"}, "bader_charges_e": {"Pt50": -0.05, "Pt57": -0.05}, "work_function_eV": 5.82, "d_band_centres_from_the_fermi_level_eV": {"Pt50": -2.42, "Pt57": -2.42}, "dipole_e_Å": 0.0}, "the free molecule": {"bonded_neighbours_Å": {"C65": "H71 1.08, C70 1.39, C66 1.39", "N68": "C67 1.33, C69 1.33"}, "bader_charges_e": {"C65": -0.01, "N68": -1.24}, "homo_lumo_gap_eV": {"r²SCAN+rVV10": 4.56}}, "the bound molecule": {"bonded_neighbours_Å": {"Pt50": "N68 2.13, 9 Pt at 2.75 to 2.91", "Pt57": "C65 2.15, 9 Pt at 2.79 to 2.89", "C65": "H71 1.09, C70 1.47, C66 1.47, Pt57 2.15", "N68": "C67 1.39, C69 1.39, Pt50 2.13"}, "bader_charges_e": {"Pt50": 0.15, "Pt57": 0.04, "C65": -0.01, "N68": -1.05, "sum over the atoms from the gas": -0.02}, "work_function_eV": 4.7, "dipole_e_Å": 0.66}}, "vibrations": {"method": "r²SCAN+rVV10, harmonic, with imaginary wavenumbers written as negative", "moving_atoms": "C5H5N", "zero_point_energy_less_the_reactants_eV": 0.0, "wavenumbers_per_cm": [3148, 3148, 3132, 3130, 3093, 1448, 1409, 1396, 1366, 1320, 1298, 1167, 1119, 1028, 965, 958, 939, 934, 888, 880, 867, 846, 651, 598, 573, 522, 476, 376, 360, 317, 173, 172, 157]}, "positions_Å": "Pt50 -1.32 8.85 12.95; Pt57 -5.50 6.44 12.95; Pt61 -2.69 6.29 12.87; Pt62 -4.23 8.94 12.87; C65 -4.72 6.89 14.90; C66 -3.41 6.23 14.94; C67 -2.20 6.99 14.90; N68 -2.14 8.38 14.86; C69 -3.37 9.02 14.90; C70 -4.63 8.35 14.94; H71 -5.49 6.44 15.54; H72 -3.36 5.21 15.30; H73 -1.26 6.52 15.17; H74 -3.32 10.07 15.17; H75 -5.49 8.91 15.30"}, "reactions": [{"sort": "scission of one of its C–H bonds", "equation": "pyridine → C₅H₄N* + H*, by C–H scission", "reacting_bonds": {"where_the_path's_search_began": "at a C bonded to one C, one H and one N, over one Pt atom", "bonds_to_break": ["C67–H73"], "pairs_that_the_search_drew_together": ["H73–Pt60", "C67–Pt60"]}, "outcome": "One saddle was found on the path.", "doubts": ["Some of these results are doubtful; see the notes after them."], "values": [{"quantity": "barrier, from the bound molecule to the highest saddle", "eV": {"r²SCAN+rVV10": 1.06, "optB88-vdW": 0.71, "rev-vdW-DF2": 0.85, "RPBE": 0.27}, "agreement": "The slab's 3 methods with dispersion span 0.35 eV, or 33% of r²SCAN+rVV10's value."}, {"quantity": "energy of the highest saddle, from the reactants apart", "eV": {"r²SCAN+rVV10": -1.03, "optB88-vdW": -0.71, "rev-vdW-DF2": -0.76, "RPBE": 0.45}, "agreement": "The slab's 3 methods with dispersion agree on the sign, and span 0.32 eV, or 31% of r²SCAN+rVV10's value. RPBE, without dispersion, has the opposite sign to r²SCAN+rVV10."}, {"quantity": "reaction energy with all the products on the surface, from the reactants apart", "eV": {"r²SCAN+rVV10": -2.01, "optB88-vdW": -1.62, "rev-vdW-DF2": -1.65, "RPBE": -0.49}, "agreement": "The slab's 3 methods with dispersion agree on the sign, and span 0.39 eV, or 19% of r²SCAN+rVV10's value. RPBE, without dispersion, has the same sign as r²SCAN+rVV10."}], "states": [{"state": "the path's start", "is": "a minimum", "energy_eV": -1.58, "lengths_Å": {"C67–H73": 1.08, "H73–Pt60": 2.72, "C67–Pt60": 3.47}, "bonded_neighbours_Å": {"Pt60": "9 Pt at 2.74 to 2.82", "C67": "H73 1.08, N68 1.35, C66 1.38", "H73": "C67 1.08"}, "bader_charges_e": {"Pt60": -0.09, "C67": 0.53, "H73": 0.1, "sum over the atoms from the gas": 0.21}, "work_function_eV": 4.11, "dipole_e_Å": 1.0, "other_bonds_since_the_reactants": "Pt64–N68 formed"}, {"state": "the saddle", "is": "a saddle", "energy_eV": -1.03, "lengths_Å": {"C67–H73": 1.29, "H73–Pt60": 2.37, "C67–Pt60": 2.1}, "imaginary_wavenumber_per_cm": 264, "bonded_neighbours_Å": {"Pt60": "C67 2.10, 9 Pt at 2.77 to 2.90", "C67": "H73 1.29, N68 1.38, C66 1.41, Pt60 2.10", "H73": "C67 1.29, Pt59 1.79"}, "bader_charges_e": {"Pt60": 0.05, "C67": 0.36, "H73": 0.08, "sum over the atoms from the gas": 0.09}, "work_function_eV": 4.36, "dipole_e_Å": 0.85, "other_bonds_since_the_reactants": "Pt59–H73 and Pt64–N68 formed"}, {"state": "the path's end", "is": "a minimum", "energy_eV": -2.01, "lengths_Å": {"C67–H73": 2.9, "H73–Pt60": 3.39, "C67–Pt60": 1.97}, "bonded_neighbours_Å": {"Pt60": "C67 1.97, 9 Pt at 2.79 to 2.89", "C67": "N68 1.35, C66 1.39, Pt60 1.97", "H73": "Pt59 1.55"}, "bader_charges_e": {"Pt60": 0.08, "C67": 0.46, "H73": 0.01, "sum over the atoms from the gas": 0.04}, "work_function_eV": 4.42, "dipole_e_Å": 0.82, "other_bonds_since_the_reactants": "Pt59–H73 and Pt64–N68 formed"}], "vibrations_at_its_top": {"method": "r²SCAN+rVV10, harmonic, with imaginary wavenumbers written as negative", "moving_atoms": "C5H5NPt", "zero_point_energy_less_the_reactants_eV": -0.14, "wavenumbers_per_cm": [3204, 3187, 3176, 3170, 1586, 1555, 1455, 1432, 1317, 1268, 1188, 1175, 1127, 1072, 1045, 1028, 997, 962, 919, 861, 762, 710, 667, 654, 561, 431, 324, 256, 184, 145, 126, 105, 101, 75, 61, -280]}, "positions_Å": {"the saddle": "Pt59 8.29 1.54 12.81; Pt60 6.92 4.01 12.91; Pt64 9.82 4.10 12.87; C65 7.57 4.34 17.04; C66 7.03 3.72 15.94; C67 7.81 3.58 14.77; N68 9.10 4.06 14.77; C69 9.62 4.67 15.83; C70 8.88 4.81 17.00; H71 6.98 4.47 17.94; H72 6.02 3.32 15.93; H73 7.86 2.37 14.33; H74 10.63 5.03 15.73; H75 9.34 5.30 17.85", "the path's end": "Pt59 8.34 1.53 12.89; Pt60 6.97 4.03 12.95; Pt64 9.77 4.05 12.89; C65 7.71 4.23 17.16; C66 7.00 4.19 15.97; C67 7.70 4.12 14.77; N68 9.05 4.11 14.79; C69 9.76 4.16 15.93; C70 9.10 4.22 17.15; H71 7.18 4.28 18.10; H72 5.92 4.20 15.95; H73 8.36 1.31 14.42; H74 10.84 4.14 15.83; H75 9.68 4.25 18.06"}, "notes_on_the_results": {"doubts": ["The program warned of the electronic state or energy of the surface before the step (unconfirmed nonmagnetic state).", "The program warned of the electronic state or energy of the path's start (unconfirmed nonmagnetic state).", "The program warned of the electronic state or energy of the saddle (unconfirmed nonmagnetic state).", "The program warned of the electronic state or energy of the path's end (unconfirmed nonmagnetic state)."]}}], "rates": {"about": "Rates are by transition-state theory, from each named method's energies on r²SCAN+rVV10's structures, with a value for each temperature. The spread is the range of the methods' logarithms. rev-vdW-DF2 and optB88-vdW are close kin, so their agreement shows little. Gases are ideal, with their translation, rigid rotation, symmetry number and spin. Calculated vibrations are r²SCAN+rVV10's harmonic ones, of the whole molecule and of the surface's light atoms that it engages. A small imaginary one counts as real, and any under 50 cm⁻¹ is raised to that. Every site is taken to cover 0.2 nm², to match the calculated one, to ignore its neighbours and to trap each molecule that strikes it while it's empty. Desorption follows from that by detailed balance. “At once” marks a constant over kT/h, about 10¹³ s⁻¹, where this theory fails and no spread is given. A reaction's rate is how fast an unreacted site is converted for good, if that were its only reaction. A product can fall back until its by-product leaves, or until a further step uses it up, which is assumed to take a second. Only the time that a site spends unreacted is counted, so a rate can exceed that step's. An H atom that splits off an arriving molecule on a metal is assumed not to return. The rate includes the wait for a molecule, so it can't exceed the collisions, and methods that all reach that limit may still differ on the barrier. Tunnelling, other conformers and a weakly bound molecule's free gliding are left out, so the spread isn't the whole error. These are single steps on an ideal face, and not rates of growth.", "celsius": [150, 250, 350, 450], "gas_pressure_Pa": 10, "log10_collisions_with_a_site_per_second": [4.5, 4.4, 4.4, 4.3], "the_whole_molecule": {"vibrations": "calculated", "entropy_of_adsorption_J_per_mol_K_at_250_C_and_1_bar": -209, "desorption": {"log10_prefactor_per_second_at_250_C": 19.1, "arrhenius_activation_energy_eV_at_250_C": {"r²SCAN+rVV10": 2.05, "rev-vdW-DF2": 1.56, "optB88-vdW": 1.37}, "log10_rate_constant_per_second": {"r²SCAN+rVV10": [-5.3, -0.6, 2.6, 4.8], "rev-vdW-DF2": [0.5, 4.1, 6.5, 8.2], "optB88-vdW": [2.8, 5.9, 8.0, 9.5], "spread": [8.1, 6.5, 5.4, 4.7]}}, "log10_share_of_sites_taken_if_it_did_not_react": {"r²SCAN+rVV10": [0.0, 0.0, 0.0, -0.6], "rev-vdW-DF2": [0.0, -0.2, -2.1, -3.8], "optB88-vdW": [0.0, -1.5, -3.6, -5.2], "spread": [0.0, 1.5, 3.6, 4.6]}}, "reactions": [{"equation": "pyridine → C₅H₄N* + H*, by C–H scission", "note": "By r²SCAN+rVV10 at 150 °C its H could return within a second, so its rate holds only if that H is carried off.", "vibrations": "calculated", "over_its_transition_state_from_the_bound_molecule": {"log10_prefactor_per_second_at_250_C": 14.4, "arrhenius_activation_energy_eV_at_250_C": {"r²SCAN+rVV10": 0.97, "rev-vdW-DF2": 0.76, "optB88-vdW": 0.62}, "log10_rate_constant_per_second": {"r²SCAN+rVV10": [2.8, 5.0, 6.6, 7.6], "rev-vdW-DF2": [5.4, 7.1, 8.3, 9.1], "optB88-vdW": [7.0, 8.4, 9.4, 10.1], "spread": [4.2, 3.4, 2.8, 2.5]}}, "log10_reverse_rate_constant_per_second": {"r²SCAN+rVV10": [1.6, 3.7, 5.2, 6.2], "rev-vdW-DF2": [2.7, 4.6, 5.9, 6.9], "optB88-vdW": [2.4, 4.4, 5.7, 6.7], "spread": [1.1, 0.9, 0.7, 0.7]}, "log10_chance_that_a_colliding_molecule_reacts_before_it_leaves": {"r²SCAN+rVV10": [0.0, 0.0, 0.0, 0.0], "rev-vdW-DF2": [0.0, 0.0, 0.0, 0.0], "optB88-vdW": [0.0, 0.0, 0.0, -0.1], "spread": [0.0, 0.0, 0.0, 0.1]}, "log10_rate_per_site_per_second": {"r²SCAN+rVV10": [2.8, 4.3, 4.4, 4.3], "rev-vdW-DF2": [4.4, 4.4, 4.4, 4.3], "optB88-vdW": [4.5, 4.4, 4.4, 4.2], "spread": [1.7, 0.1, 0.0, 0.1]}}]}, "notes_on_the_results": {"doubts": ["The program warned of the electronic state or energy of the surface alone (unconfirmed nonmagnetic state).", "The program warned of the electronic state or energy of the bound molecule (unconfirmed nonmagnetic state)."]}, "run_times": ["placing of the adsorbate's starts, by geometry alone: 3 s on 4 vCPUs (Intel Xeon).", "relaxations with a learned potential, and not DFT, 2 runs (75 atoms): 2 to 21 s each on one shared H100.", "anneals by molecular dynamics, and relaxations with a learned potential, and not DFT, 2 runs (75 atoms): 39 to 47 s each on one shared H100.", "search for poses with the learned potential PET-MAD-S 1.6.0 and D3 (75 atoms): 1,246 s on 16 vCPUs (AMD EPYC).", "r²SCAN+rVV10 relaxation, with the learned potential PET-MAD choosing the steps, 8 runs (64 to 75 atoms): 112 to 759 s each on 16 vCPUs (AMD EPYC, Intel Xeon).", "r²SCAN+rVV10 single point, with a search for lower electronic states, 6 runs (64 to 75 atoms): 1,765 to 5,114 s each on 16 vCPUs (AMD EPYC, Intel Xeon).", "r²SCAN+rVV10 relaxation of a molecule in the DFT code, with the learned potential PET-MAD choosing the steps (11 atoms): 46 s on 8 vCPUs (Intel Xeon).", "r²SCAN+rVV10 single point of a molecule in the DFT code, with a search for lower electronic states (11 atoms): 69 s on 8 vCPUs (Intel Xeon).", "search for the step's paths with the learned potential PET-MAD and D3(BJ) (75 atoms): 1,455 s on 32 vCPUs (AMD EPYC).", "r²SCAN+rVV10 search for saddles and their ends in the DFT code, with the learned potential PET-MAD choosing the steps (75 atoms): 17,774 s on 32 vCPUs (Intel Xeon).", "rev-vdW-DF2 single point of a molecule in the DFT code, with a search for lower electronic states (11 atoms): 62 s on 8 vCPUs (Intel Xeon).", "optB88-vdW single point of a molecule in the DFT code, with a search for lower electronic states (11 atoms): 65 s on 8 vCPUs (Intel Xeon).", "RPBE single point of a molecule in the DFT code, with a search for lower electronic states (11 atoms): 43 s on 8 vCPUs (Intel Xeon).", "rev-vdW-DF2 single point, with a search for lower electronic states, 2 runs (64 to 75 atoms): 295 to 449 s each on 16 vCPUs (AMD EPYC).", "optB88-vdW single point, with a search for lower electronic states, 2 runs (64 to 75 atoms): 292 to 464 s each on 16 vCPUs (AMD EPYC).", "RPBE single point, with a search for lower electronic states, 2 runs (64 to 75 atoms): 306 to 844 s each on 16 vCPUs (AMD EPYC, Intel Xeon).", "rev-vdW-DF2 single points on 3 structures in the DFT code, with a search for lower electronic states (75 atoms): 4,318 s on 16 vCPUs (Intel Xeon).", "optB88-vdW single points on 3 structures in the DFT code, with a search for lower electronic states (75 atoms): 1,930 s on 16 vCPUs (Intel Xeon).", "RPBE single points on 3 structures in the DFT code, with a search for lower electronic states (75 atoms): 1,510 s on 16 vCPUs (AMD EPYC).", "r²SCAN+rVV10 force constants by finite differences in the DFT code, 10 runs (64 to 75 atoms): 536 to 4,354 s each on 16 vCPUs (AMD EPYC, Intel Xeon).", "r²SCAN+rVV10 force constants by finite differences in the DFT code (11 atoms): 543 s on 8 vCPUs (Intel Xeon)."]}